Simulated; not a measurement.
{"subject": "A step of wet etching: the In–As bond of In(OH)₂(H₂O)–AsH₂, attacked in water by HCl, with 3 further water molecules", "context": "The cluster is a free molecule that stands for one site of InAs, with no lattice to hold it. A metal starts with at most four neighbours here, fewer than it has in many solids, and so may react far more easily than its film. Its levels include its uptake of water, which is taken to be fast, so they aren't like for like with a nonmetal's. It can take up only the case's own few waters, which it shares with any second metal, so it may still have too few. The etchant is met in hydrochloric acid and the SC-2 clean. Clusters and etchants are crossed systematically, so this needn't be a workable etch, and one step's rate isn't a film's etch rate.", "cluster_smiles": "[OH][In:1]([OH])(<-[OH2])[AsH2:2]", "etchant_smiles": "[ClH:3]", "numbered_atoms": "1 is the centre, 2 leaves it, and 3 or an atom like it attacks. Protons on N, O, S and halogens are free to move, so the names are of the starting forms.", "total_charge": 0, "method": {"search": "A learned potential (OrbMol-v2), with a correction for the solvent that we fitted to DFT, searched at random for the complexes, intermediates and saddles, with protons passing directly or by way of the other molecules. It kept only paths on which the named etchant breaks the named bond, though a water may bind the centre too, and which leave the cluster's other bonds whole. So an attack by another of the molecules, on another bond or on a capping group may be faster. Most of that search ran on a quicker network that we taught to copy the potential, which then refined the lowest. A second search tried more of the waters on each metal, and other ways of sharing them and their protons, at the minima and saddles of the likelier paths, and a third did so again at those that then seemed to decide the barrier. DFT converged those that seemed clearly lower, and ωB97M-V chose among them. B3LYP-D4 binds each of a metal's ligands about 10 kJ/mol more weakly than ωB97M-V. That, and its liking for H₃O⁺, were then allowed for in choosing those forms, the paths and the side wells. All structures are closed shells, so no path by way of radicals, or of the solid's own electrons and holes, was searched.", "structures_and_vibrations": "B3LYP-D4 in PySCF, in a C-PCM continuum of water with SMD's radii (but at least 2 Å for metals), then converged the lowest candidates, followed each saddle downhill to both its ends by relaxations in short steps, and gave the vibrations, by differences of its forces. Its basis is def2-SVP on H to F, and def2-TZVP on heavier atoms without the main groups' f functions, with diffuse functions on N, chalcogens and halogens. Every structure, vibration and energy here is from DFT or beyond. ", "energies": "Final energies are single points by PySCF, in the def2-TZVPD basis with density fitting, in SMD's continuum of water at 25 °C, with SMD18's radii for Br and I and at least 2 Å for each metal. Elements past Kr have def2's scalar-relativistic core potentials, and there is no other relativity, no spin–orbit coupling and no counterpoise correction. The second continuum is C-PCM, with 1.2 times the van der Waals radii (1.32 Å for H, and at least 2.4 Å for metals) and no surface tensions. The values in a vacuum are on the same structures. There most ions with two or more negative charges don't bind their last electrons, which only the basis holds in. CCSD(T) is a composite estimate of its basis limit in a vacuum, with ωB97M-V's solvation energy added: Hartree–Fock in quadruple zeta, MP2's correlation extrapolated from triple and quadruple zeta (both by PySCF), and Psi4's DLPNO-CCSD(T) less its local MP2 in triple zeta, with its normal cut-offs, but for a tight one on pairs and looser ones on triples. The bases are jun-cc-pV(n+d)Z for H, B to F and Al to Cl, cc-pwCVnZ for the d block, and aug-cc-pwCVnZ less its highest diffuse shell for the heavier p block, with core potentials from Cu on. The d block's outer cores and the heavier p block's d shells are correlated, and other cores are frozen. On 14 small reactions of ours, the local approximation was 0.014 eV (0.6% of their mean size) from canonical CCSD(T) on average, and at most 0.04 eV (3%), and bound every complex a little too weakly.", "charges_and_bond_orders": "Charges, Wiberg's bond orders (both in intrinsic atomic orbitals) and frontier levels are ωB97M-V's in SMD. Atoms are numbered by their lines in that point's own structure, and angles are in degrees.", "free_energies": "A free energy adds to each method's energy the zero-point and thermal terms of a rigid rotor and harmonic oscillator, with Grimme's free-rotor entropy for soft modes, at 1 mol/L. Each state is the lowest arrangement that was found for it, with no symmetry number or entropy of conformers, so values are for one bond. Changes of conformer and of hydrogen bonds, the moves of protons away from an intermediate's centre or within the reactants' and products' complexes, and a metal's uptake of water are all taken to be fast.", "barriers_and_rates": "The barrier is the largest rise in free energy along the path, from the separate reactants, their complex, or any intermediate that is reached before that rise's top. B3LYP-D4, with estimated thermal terms, judges which minima off the path are so reached. But where such a minimum seemed deep enough to raise the barrier, and its way in lay within about 30 kJ/mol of that top, ωB97M-V at 25 °C settles it for all methods. Every method's barrier is along the path that is lowest by ωB97M-V, which needn't be its own lowest. Rates are Eyring's, with no tunnelling or recrossing. The continuum is that of pure water at 25 °C at every temperature, which is a rough stand-in for a hot or concentrated bath, and its own entropy is counted in the energy. Bringing molecules together costs a gas's entropy here, so a barrier from the separate reactants probably grows too fast with temperature, by roughly 15 kJ/mol in 100 K, and these rates give no reliable activation energy."}, "known_errors": "These calculations missed their check against measurements, in every method. On 31 measured rates of molecules in water, ωB97M-V's barriers are 13 kJ/mol (17%) off on average, which is over a hundredfold in rate. It orders 49 of 53 clearly different pairs of molecules' rates rightly, but its differences are about as far off as the measured ones are large. Against 19 etch rates of Si, Ge and their compounds, each taken as one site's barrier, it's 27 kJ/mol (30%) off, and orders only 16 of 21 clear pairs rightly, so it doesn't predict selectivities. Its 22 activation energies are 30 kJ/mol (51%) too low on average. No molecule tested an oxidation, fluoride's attack on Si, or any bond of Si or Ge but Si–O, and nothing tested HfO₂, ZrO₂, a low-k film or any III–V compound but AlN. For metals, ωB97M-V's barriers are 15 kJ/mol (29%) too low on average for eight exchanges on dissolved Al and Ga. Against nine etch rates of metals' oxides they are 44 (54%) too low, and order only 8 of 14 clear pairs rightly. In our own tests, three new searches in place of the one, with an earlier and less thorough way of following them up, moved 102 barriers by 4 kJ/mol (6%) on average, 13 of them by over 10, and by at most 26. Converging and vibrating the structures again in a triple-zeta basis on every atom moved 21 smaller cases' barriers by 1.2 kJ/mol (1.4%) on average, and by at most 4. The forces leave out the grid's response. Adding it, on a finer grid, moved 34 structures' free energies by 0.3 kJ/mol on average (0.4% of a typical barrier), and by at most 3.", "separate_reactants": {"about": "The zero of every level is the cluster alone at 1 mol/L, and the etchant together with its waters at 1 mol/L, each in the continuum. That leaves out the coming together of Cl⁻ and H₃O⁺ from a dilute bath, whose free energy is +22 kJ/mol by ωB97M-V at 1 mol/L, from three waters round each. Its metal has taken up no more water there, so the other levels include any that it then binds.", "cluster": {"centre": "In2", "centre's_charge": 1.33, "centre's_neighbours": [{"atoms": "In2–As5", "group": "AsH₂, which leaves", "length_ang": 2.59, "bond_order": 0.94, "charge": -0.16}, {"atoms": "In2–O1", "group": "OH", "length_ang": 2.078, "bond_order": 0.55, "charge": -1.02, "hydrogen_bonds_accepted": 0, "angle_from_the_leaving_atom": 128}, {"atoms": "In2–O3", "group": "OH₂", "length_ang": 2.346, "bond_order": 0.23, "charge": -0.73, "hydrogen_bonds_accepted": 0, "angle_from_the_leaving_atom": 106}, {"atoms": "In2–O4", "group": "OH", "length_ang": 2.08, "bond_order": 0.55, "charge": -1.02, "hydrogen_bonds_accepted": 0, "angle_from_the_leaving_atom": 128}], "highest_filled_eV": -8.872, "lowest_empty_eV": 0.272}, "etchant_with_its_waters": {"molecules": "Cl⁻ + H₃O⁺ + 2 H₂O", "highest_filled_eV": -9.665}}, "mechanism": "binding first: the metal takes a new group, beside its waters or in place of one, and the bond breaks afterwards", "lowest_path_found": [{"point": "the reactants' complex", "molecules": "AsInH₉O₄⁺ + Cl⁻ + 2 H₂O", "free_energy_at_25_C_kJ_per_mol": {"ωB97M-V": -57.1, "PBE0-D3(BJ)": -51.8, "r²SCAN-D4": -55.6, "LC-ωPBE-D3(BJ)": -49.5, "CCSD(T)": -52.6, "ωB97M-V in C-PCM": -68.2}, "energy_without_thermal_terms_by_ωB97M-V_kJ_per_mol": -130.6, "centre": "In2", "centre's_charge": 1.3, "centre's_neighbours": [{"atoms": "In2–As5", "group": "AsH₂, which leaves", "length_ang": 2.582, "bond_order": 0.98, "charge": -0.12}, {"atoms": "In2–O1", "group": "OH₂", "length_ang": 2.397, "bond_order": 0.23, "charge": -0.74, "hydrogen_bonds_accepted": 0, "angle_from_the_leaving_atom": 101}, {"atoms": "In2–O3", "group": "OH", "length_ang": 2.082, "bond_order": 0.53, "charge": -0.94, "hydrogen_bonds_accepted": 1, "angle_from_the_leaving_atom": 138}, {"atoms": "In2–O4", "group": "OH₂", "length_ang": 2.377, "bond_order": 0.24, "charge": -0.74, "hydrogen_bonds_accepted": 0, "angle_from_the_leaving_atom": 99}, {"atoms": "In2–O8", "group": "OH₂", "length_ang": 2.265, "bond_order": 0.3, "charge": -0.74, "hydrogen_bonds_accepted": 0, "angle_from_the_leaving_atom": 119}]}, {"point": "saddle 1", "what": "Between the two ends of its descents, In2–Cl6 forms and In2–O9 breaks.", "unstable_mode_per_cm": "48i", "that_mode_mostly_changes": ["In2–Cl6"], "free_energy_at_25_C_kJ_per_mol": {"ωB97M-V": -44.5, "PBE0-D3(BJ)": -27.2, "r²SCAN-D4": -38.6, "LC-ωPBE-D3(BJ)": -31.4, "CCSD(T)": -35.9, "ωB97M-V in C-PCM": -67.3}, "energy_without_thermal_terms_by_ωB97M-V_kJ_per_mol": -104.7, "centre": "In2", "centre's_charge": 1.19, "centre's_neighbours": [{"atoms": "In2–As5", "group": "AsH₂, which leaves", "length_ang": 2.588, "bond_order": 0.94, "charge": -0.14}, {"atoms": "In2–O1", "group": "OH₂", "length_ang": 2.595, "bond_order": 0.15, "charge": -0.76, "hydrogen_bonds_accepted": 0, "angle_from_the_leaving_atom": 93}, {"atoms": "In2–O4", "group": "OH₂", "length_ang": 2.53, "bond_order": 0.17, "charge": -0.76, "hydrogen_bonds_accepted": 0, "angle_from_the_leaving_atom": 94}, {"atoms": "In2–Cl6", "group": "Cl", "length_ang": 3.055, "bond_order": 0.25, "charge": -0.73, "hydrogen_bonds_accepted": 2, "angle_from_the_leaving_atom": 95}, {"atoms": "In2–O7", "group": "OH₂", "length_ang": 2.417, "bond_order": 0.21, "charge": -0.74, "hydrogen_bonds_accepted": 0, "angle_from_the_leaving_atom": 98}, {"atoms": "In2–O8", "group": "OH", "length_ang": 2.084, "bond_order": 0.51, "charge": -0.94, "hydrogen_bonds_accepted": 1, "angle_from_the_leaving_atom": 175}, {"atoms": "In2–O9", "group": "OH₂", "length_ang": 2.447, "bond_order": 0.19, "charge": -0.73, "hydrogen_bonds_accepted": 0, "angle_from_the_leaving_atom": 98}]}, {"point": "intermediate 1", "what": "an intermediate with the bond whole, and a new group other than water on the metal", "molecules": "AsInH₅O₂Cl + 4 H₂O", "free_energy_at_25_C_kJ_per_mol": {"ωB97M-V": -75.8, "PBE0-D3(BJ)": -80.6, "r²SCAN-D4": -75.1, "LC-ωPBE-D3(BJ)": -76.0, "CCSD(T)": -78.2, "ωB97M-V in C-PCM": -93.1}, "energy_without_thermal_terms_by_ωB97M-V_kJ_per_mol": -137.3, "centre": "In2", "centre's_charge": 1.17, "centre's_neighbours": [{"atoms": "In2–As5", "group": "AsH₂, which leaves", "length_ang": 2.588, "bond_order": 0.97, "charge": -0.13}, {"atoms": "In2–O1", "group": "OH₂", "length_ang": 2.217, "bond_order": 0.33, "charge": -0.77, "hydrogen_bonds_accepted": 0, "angle_from_the_leaving_atom": 111}, {"atoms": "In2–O4", "group": "OH", "length_ang": 2.114, "bond_order": 0.45, "charge": -0.89, "hydrogen_bonds_accepted": 2, "angle_from_the_leaving_atom": 125}, {"atoms": "In2–Cl6", "group": "Cl", "length_ang": 2.459, "bond_order": 0.67, "charge": -0.56, "hydrogen_bonds_accepted": 0, "angle_from_the_leaving_atom": 122}], "imaginary_modes_counted_as_real_per_cm": ["29i"]}, {"point": "saddle 2", "what": "Between the two ends of its descents, H21 moves from O3 to As5.", "unstable_mode_per_cm": "952i", "that_mode_mostly_changes": ["O3–H21", "As5–H21"], "free_energy_at_25_C_kJ_per_mol": {"ωB97M-V": 26.5, "PBE0-D3(BJ)": 12.5, "r²SCAN-D4": 14.5, "LC-ωPBE-D3(BJ)": 10.3, "CCSD(T)": 29.8, "ωB97M-V in C-PCM": 25.4}, "energy_without_thermal_terms_by_ωB97M-V_kJ_per_mol": -29.3, "centre": "In2", "centre's_charge": 1.28, "centre's_neighbours": [{"atoms": "In2–As5", "group": "AsH₃, which leaves", "length_ang": 2.597, "bond_order": 0.74, "charge": 0.09}, {"atoms": "In2–O1", "group": "OH", "length_ang": 2.087, "bond_order": 0.51, "charge": -0.96, "hydrogen_bonds_accepted": 1, "angle_from_the_leaving_atom": 115}, {"atoms": "In2–O4", "group": "OH", "length_ang": 2.098, "bond_order": 0.49, "charge": -0.95, "hydrogen_bonds_accepted": 1, "angle_from_the_leaving_atom": 109}, {"atoms": "In2–Cl6", "group": "Cl", "length_ang": 2.448, "bond_order": 0.69, "charge": -0.54, "hydrogen_bonds_accepted": 0, "angle_from_the_leaving_atom": 118}], "other_changing_bonds": [{"atoms": "O3–H21", "length_ang": 1.38, "bond_order": 0.28}, {"atoms": "As5–H21", "length_ang": 1.675, "bond_order": 0.65}]}, {"point": "intermediate 2", "what": "an intermediate with the bond whole, and a new group other than water on the metal", "molecules": "AsInH₉O₄Cl + 2 H₂O", "free_energy_at_25_C_kJ_per_mol": {"ωB97M-V": -26.7, "PBE0-D3(BJ)": -13.3, "r²SCAN-D4": -26.0, "LC-ωPBE-D3(BJ)": -34.5, "CCSD(T)": -22.0, "ωB97M-V in C-PCM": -38.2}, "energy_without_thermal_terms_by_ωB97M-V_kJ_per_mol": -83.8, "centre": "In2", "centre's_charge": 1.33, "centre's_neighbours": [{"atoms": "In2–As5", "group": "AsH₃, which leaves", "length_ang": 2.817, "bond_order": 0.45, "charge": 0.28}, {"atoms": "In2–O1", "group": "OH", "length_ang": 2.117, "bond_order": 0.47, "charge": -0.95, "hydrogen_bonds_accepted": 1, "angle_from_the_leaving_atom": 92}, {"atoms": "In2–O3", "group": "OH₂", "length_ang": 2.319, "bond_order": 0.25, "charge": -0.74, "hydrogen_bonds_accepted": 0, "angle_from_the_leaving_atom": 168}, {"atoms": "In2–O4", "group": "OH₂", "length_ang": 2.344, "bond_order": 0.23, "charge": -0.75, "hydrogen_bonds_accepted": 0, "angle_from_the_leaving_atom": 88}, {"atoms": "In2–Cl6", "group": "Cl", "length_ang": 2.517, "bond_order": 0.6, "charge": -0.59, "hydrogen_bonds_accepted": 0, "angle_from_the_leaving_atom": 97}, {"atoms": "In2–O7", "group": "OH", "length_ang": 2.114, "bond_order": 0.48, "charge": -0.95, "hydrogen_bonds_accepted": 1, "angle_from_the_leaving_atom": 92}]}, {"point": "saddle 3", "what": "Between the two ends of its descents, In2–As5 breaks.", "unstable_mode_per_cm": "42i", "that_mode_mostly_changes": ["In2–As5"], "free_energy_at_25_C_kJ_per_mol": {"ωB97M-V": -27.8, "PBE0-D3(BJ)": -10.0, "r²SCAN-D4": -23.0, "LC-ωPBE-D3(BJ)": -30.1, "CCSD(T)": -25.6, "ωB97M-V in C-PCM": -39.4}, "energy_without_thermal_terms_by_ωB97M-V_kJ_per_mol": -80.1, "note": "By ωB97M-V, with the thermal terms, it lies under a neighbouring minimum, and so is no barrier from that side.", "centre": "In2", "centre's_charge": 1.42, "centre's_neighbours": [{"atoms": "In2–As5", "group": "AsH₃, which leaves", "length_ang": 3.582, "bond_order": 0.12, "charge": 0.14}, {"atoms": "In2–O1", "group": "OH", "length_ang": 2.078, "bond_order": 0.52, "charge": -0.94, "hydrogen_bonds_accepted": 1, "angle_from_the_leaving_atom": 76}, {"atoms": "In2–O3", "group": "OH₂", "length_ang": 2.306, "bond_order": 0.26, "charge": -0.74, "hydrogen_bonds_accepted": 0, "angle_from_the_leaving_atom": 87}, {"atoms": "In2–O4", "group": "OH", "length_ang": 2.077, "bond_order": 0.52, "charge": -0.93, "hydrogen_bonds_accepted": 1, "angle_from_the_leaving_atom": 70}, {"atoms": "In2–Cl6", "group": "Cl", "length_ang": 2.434, "bond_order": 0.69, "charge": -0.55, "hydrogen_bonds_accepted": 0, "angle_from_the_leaving_atom": 176}, {"atoms": "In2–O8", "group": "OH₂", "length_ang": 2.307, "bond_order": 0.26, "charge": -0.74, "hydrogen_bonds_accepted": 0, "angle_from_the_leaving_atom": 82}]}, {"point": "the products' complex", "molecules": "InH₈O₅Cl + AsH₃ + H₂O", "free_energy_at_25_C_kJ_per_mol": {"ωB97M-V": -30.4, "PBE0-D3(BJ)": -6.1, "r²SCAN-D4": -22.7, "LC-ωPBE-D3(BJ)": -29.2, "CCSD(T)": -29.5, "ωB97M-V in C-PCM": -41.4}, "energy_without_thermal_terms_by_ωB97M-V_kJ_per_mol": -78.2, "centre": "In2", "centre's_charge": 1.44, "centre's_neighbours": [{"atoms": "In2–As5", "group": "AsH₃, which leaves", "length_ang": 4.472, "bond_order": 0, "charge": 0.13}, {"atoms": "In2–O1", "group": "OH₂", "length_ang": 2.356, "bond_order": 0.22, "charge": -0.73, "hydrogen_bonds_accepted": 0}, {"atoms": "In2–O3", "group": "OH₂", "length_ang": 2.335, "bond_order": 0.24, "charge": -0.72, "hydrogen_bonds_accepted": 0}, {"atoms": "In2–O4", "group": "OH", "length_ang": 2.095, "bond_order": 0.49, "charge": -0.94, "hydrogen_bonds_accepted": 1}, {"atoms": "In2–Cl6", "group": "Cl", "length_ang": 2.502, "bond_order": 0.61, "charge": -0.59, "hydrogen_bonds_accepted": 0}, {"atoms": "In2–O7", "group": "OH", "length_ang": 2.077, "bond_order": 0.55, "charge": -1.01, "hydrogen_bonds_accepted": 0}, {"atoms": "In2–O9", "group": "OH₂", "length_ang": 2.317, "bond_order": 0.25, "charge": -0.74, "hydrogen_bonds_accepted": 0}]}], "barrier": {"at_25_C_kJ_per_mol": {"ωB97M-V": 102.3, "PBE0-D3(BJ)": 93.2, "r²SCAN-D4": 89.6, "LC-ωPBE-D3(BJ)": 86.3, "CCSD(T)": 108.0, "ωB97M-V in C-PCM": 118.5}, "range_over_the_methods_kJ_per_mol": 32.2, "that_range_as_percent_of_ωB97M-V's_barrier": 31, "by_ωB97M-V_it_runs": "from intermediate 1 to saddle 2", "its_parts_by_ωB97M-V_kJ_per_mol": {"energy_in_a_vacuum": 142.1, "the_continuum": -34.1, "zero_point_energy": -11.8, "thermal_enthalpy": -3.8, "minus_T_times_entropy": 9.9}, "the_same_rise_by_the_structures'_B3LYP-D4_kJ_per_mol": 99.1}, "rates": [{"celsius": 25, "barrier_by_ωB97M-V_kJ_per_mol": 102.3, "log10_of_the_rate_per_second_with_1_mol_per_L_of_etchant_with_its_parts_together": {"ωB97M-V": -5.1, "PBE0-D3(BJ)": -3.5, "r²SCAN-D4": -2.9, "LC-ωPBE-D3(BJ)": -2.3, "CCSD(T)": -6.1, "ωB97M-V in C-PCM": -8.0}}, {"celsius": 80, "barrier_by_ωB97M-V_kJ_per_mol": 103.6, "log10_of_the_rate_per_second_with_1_mol_per_L_of_etchant_with_its_parts_together": {"ωB97M-V": -2.5, "PBE0-D3(BJ)": -1.1, "r²SCAN-D4": -0.6, "LC-ωPBE-D3(BJ)": -0.1, "CCSD(T)": -3.3, "ωB97M-V in C-PCM": -4.9}}], "net_reaction": {"about": "That bond's reaction with the neutral reagent, between separate molecules in the continuum with no explicit water, each at 1 mol/L but for water, which is pure. Against eight measured equilibria, ωB97M-V's net reactions are 28 kJ/mol (109%) too favourable for the four in which HF replaces a borate's OH, and 6 (47%) off on average for the rest.", "smiles": "Cl + [OH][In]([OH])(<-[OH2])[AsH2] >> [AsH3] + [OH][In]([OH])(<-[OH2])[Cl]", "free_energy_at_25_C_kJ_per_mol": {"ωB97M-V": -49.6, "PBE0-D3(BJ)": -43.0, "r²SCAN-D4": -47.9, "LC-ωPBE-D3(BJ)": -52.1, "CCSD(T)": -48.8, "ωB97M-V in C-PCM": -47.3}, "energy_without_thermal_terms_by_ωB97M-V_kJ_per_mol": -44.4}, "starts_in_the_search": 9822, "series": ["In(OH)₂(H₂O) bound to an element of group V, in which what changes is the group that leaves", "M(OH)₂(H₂O)–AsH₂, in which what changes is the element M", "In(OH)₂(H₂O)–AsH₂ with each etchant"], "structures_ang": {"the separate cluster": ["O -0.539 2.284 -0.703", "In -0.107 0.570 0.389", "O -0.529 -0.839 -1.438", "O -1.982 0.349 1.265", "As 2.180 -0.184 1.342", "H 0.273 2.638 -1.095", "H -0.407 -1.780 -1.226", "H -1.444 -0.767 -1.762", "H -1.946 -0.334 1.951", "H 2.767 -0.292 -0.064", "H 1.734 -1.646 1.341"], "the reactants' complex": ["O 1.301 -2.142 0.641", "In -0.627 -1.125 -0.358", "O 0.683 -0.430 -1.820", "O -2.069 0.611 -1.101", "As -2.366 -3.010 -0.060", "Cl 2.725 0.314 1.933", "O 1.887 1.760 -0.861", "O -0.323 0.355 1.329", "O -0.552 2.631 -0.134", "H 1.866 -1.454 1.077", "H 1.363 -1.100 -1.988", "H -2.179 0.579 -2.065", "H -1.631 1.477 -0.906", "H -1.554 -3.640 1.070", "H -3.172 -2.145 0.907", "H 0.624 0.362 1.627", "H 2.253 1.435 -0.012", "H 1.478 0.939 -1.263", "H -0.484 1.274 0.996", "H 0.389 2.487 -0.432", "H -0.653 3.572 0.069", "H 1.041 -2.751 1.352"], "saddle 1": ["O 1.349 -2.205 1.126", "In 0.064 -0.046 0.475", "O -0.131 1.646 -2.670", "O 0.816 2.304 -0.083", "As -0.504 0.543 2.930", "Cl 3.081 0.334 0.780", "O -1.805 1.060 -0.584", "O 0.690 -0.545 -1.449", "O -1.597 -1.810 0.134", "H 2.181 -1.689 1.190", "H -0.171 1.649 -3.637", "H 0.675 2.380 -1.047", "H 1.766 2.094 0.028", "H -1.997 0.335 2.683", "H -0.312 -0.902 3.386", "H -1.971 -2.089 0.986", "H -1.461 1.362 -1.457", "H -2.493 0.406 -0.786", "H 0.248 0.760 -2.388", "H 1.660 -0.571 -1.426", "H -1.196 -2.613 -0.238", "H 1.108 -2.402 2.046"], "intermediate 1": ["O -0.746 -1.558 0.290", "In -1.701 0.309 -0.428", "O 2.020 0.562 -1.425", "O -0.029 1.532 -0.006", "As -2.727 -0.034 -2.779", "Cl -3.115 0.658 1.553", "O 1.257 -2.035 -1.395", "O 0.871 1.341 2.484", "O 0.206 -1.264 2.756", "H 0.018 -1.807 -0.308", "H 1.259 0.973 -0.920", "H 1.016 -1.770 2.921", "H -0.215 2.449 -0.262", "H -1.408 0.361 -3.440", "H -3.244 1.403 -2.802", "H 1.981 -2.566 -1.031", "H 1.612 -1.108 -1.453", "H -0.367 -1.482 1.216", "H 0.512 1.472 1.557", "H 0.334 1.918 3.048", "H 1.978 0.955 -2.310", "H 0.490 -0.311 2.736"], "saddle 2": ["O -0.089 -1.572 -2.140", "In -1.159 -1.907 -0.380", "O 0.783 1.464 1.783", "O -2.578 -0.378 -0.606", "As 0.182 -1.512 1.809", "Cl -2.323 -4.046 -0.624", "O -1.182 1.798 -0.060", "O 0.806 0.967 -1.884", "O 2.756 1.167 -0.023", "H 0.644 -2.202 -2.214", "H 1.583 1.448 1.185", "H 3.310 1.932 -0.242", "H -3.312 -0.511 0.013", "H 1.377 -2.423 1.813", "H -0.612 -2.068 2.957", "H -1.726 2.592 -0.169", "H 0.026 1.676 1.172", "H -1.788 1.009 -0.230", "H 0.099 1.357 -1.325", "H 0.519 0.019 -2.008", "H 0.570 0.111 1.951", "H 2.113 1.081 -0.780"], "intermediate 2": ["O -0.660 -0.823 -1.826", "In 0.558 0.152 -0.395", "O -0.337 2.163 -1.124", "O -1.447 0.143 0.821", "As 1.209 -2.283 0.863", "Cl 2.604 0.324 -1.849", "O 1.306 1.277 1.232", "O -0.272 0.557 3.206", "O -1.797 1.156 -3.120", "H -0.098 -1.355 -2.409", "H 0.328 2.806 -1.419", "H -1.437 0.311 -2.702", "H -1.198 0.203 1.782", "H 0.119 -2.959 1.656", "H 2.304 -2.294 1.901", "H -1.916 -0.699 0.716", "H 2.248 1.079 1.344", "H -0.918 1.977 -1.914", "H 0.053 -0.261 3.610", "H 0.444 0.835 2.555", "H 1.657 -3.454 0.025", "H -2.752 1.144 -2.954"], "saddle 3": ["O 0.835 -0.953 -1.798", "In 1.289 0.214 -0.140", "O 0.770 2.103 -1.358", "O 0.558 1.196 1.538", "As -2.235 -0.351 0.166", "Cl 3.695 0.581 -0.175", "O -0.724 3.271 0.517", "O 1.385 -1.739 1.085", "O 0.156 -3.271 -0.715", "H 0.119 -0.528 -2.295", "H 0.281 1.890 -2.170", "H 0.689 -3.988 -1.088", "H 0.022 0.581 2.063", "H -2.002 -1.206 1.405", "H -3.431 -1.180 -0.292", "H -0.304 2.532 1.049", "H -0.359 4.093 0.879", "H 0.163 2.672 -0.803", "H 0.921 -2.452 0.560", "H 0.906 -1.663 1.926", "H -3.097 0.659 0.914", "H 0.364 -2.461 -1.268"], "the products' complex": ["O -1.707 1.316 -1.590", "In -0.564 0.749 0.391", "O 1.330 1.700 -0.589", "O -0.152 -0.979 -0.721", "As 3.610 -0.791 -0.069", "Cl 0.561 0.098 2.529", "O -1.200 2.646 0.949", "O -2.159 -2.563 -0.115", "O -2.632 -0.149 0.928", "H -1.202 1.109 -2.393", "H 1.600 2.523 -0.148", "H -2.634 -1.100 0.624", "H 0.730 -1.310 -0.492", "H 4.789 -1.355 -0.849", "H 2.890 -2.129 0.028", "H -1.913 2.263 -1.651", "H -0.919 2.815 1.860", "H 2.100 1.094 -0.511", "H -1.338 -2.070 -0.426", "H -2.661 -2.768 -0.919", "H 4.288 -0.934 1.285", "H -2.817 -0.166 1.880"]}, "run_times": ["search by a learned potential (OrbMol-v2) plus a model of solvation, 7 runs (11 to 22 atoms): 110 to 1,516 s each on 16 vCPUs (AMD EPYC, Intel Xeon).", "convergence of saddles, with the descents to their ends, by B3LYP-D4 in C-PCM water, in PySCF, 5 runs (22 atoms): 388 to 890 s each on 8 vCPUs (AMD EPYC).", "relaxation of the lowest candidates by B3LYP-D4 in C-PCM water, in PySCF, 9 runs (22 atoms): 65 to 773 s each on 8 vCPUs (AMD EPYC, Intel Xeon).", "vibrations by B3LYP-D4 in C-PCM water, in PySCF, 12 runs (22 atoms): 589 to 869 s each on 16 vCPUs (AMD EPYC, Intel Xeon).", "def2-TZVPD single points in PySCF, in four functionals in SMD water, and in ωB97M-V also in C-PCM and a vacuum, 17 runs (2 to 22 atoms): 9 to 895 s each on 4 vCPUs (AMD EPYC, Intel Xeon).", "relaxation of the lowest candidates by B3LYP-D4 in C-PCM water, in PySCF, 5 runs (2 to 11 atoms): 16 to 324 s each on 4 vCPUs (AMD EPYC).", "vibrations by B3LYP-D4 in C-PCM water, in PySCF, 5 runs (2 to 11 atoms): 7 to 252 s each on 4 vCPUs (AMD EPYC).", "search by a learned potential (OrbMol-v2) plus a model of solvation, 3 runs (2 to 9 atoms): 9 to 236 s each on 4 vCPUs (AMD EPYC)."]}